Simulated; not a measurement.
{"formula": "K2Cd2O3", "space_group": "P2_1/c", "property": "band gap under pressure", "method": {"name": "r²SCAN, from cells of slightly less and more volume with the shape and atoms relaxed, at 0 K", "program": "dft", "known_error": "In our tests of r²SCAN on nine mostly stiff crystals without moments, the gap's dE/d ln V was on average 1.0 eV from the measured one and its dE/dP 7 meV per GPa, though a soft crystal's error per GPa can be many times that."}, "notes": ["The remaining notes are on the crystal's structure and ground state.", "The gap of an oxide of Zn, Cd, In or tetravalent Sn in r²SCAN is often half the real one."], "values": {"gap_slope_with_pressure_meV_per_GPa": 19.9, "gap_slope_with_log_volume_eV": -1.08, "least_direct_gap_slope_with_log_volume_eV": -1.08, "hydrostatic_bulk_modulus_GPa": 54.0}, "structure": {"cell": {"a": 6.423, "b": 6.629, "c": 6.768, "beta": 117.88}, "sites": [["K", "4e", 0.1596, 0.1546, 0.4118], ["Cd", "4e", 0.3386, 0.6262, 0.5773], ["O", "2a", 0, 0, 0], ["O", "4e", 0.3704, 0.5986, 0.2626]], "relaxed_in": "r²SCAN", "starting_structure": "a measured one from the Crystallography Open Database"}, "ground_state": {"method": "r²SCAN", "program": "dft", "energy_above_hull_meV_per_atom": 0, "band_gap_eV": 1.07, "magnetic_order": "none"}, "notes_on_the_results": {"notes": ["With 2% less and more volume (steps of 0.02 in ln V), and the shape and atoms relaxed, the pressure changes by +1.13 and −1.03 GPa, which is a bulk modulus of 54.0 GPa. Each 1% of volume changes a by 0.37%, b by 0.40% and c by 0.24%, and the angles too.", "The r²SCAN gap changes by +22 meV when squeezed and by −21 meV when stretched, so dE/d ln V is −1.08 eV and dE/dP is 19.9 meV per GPa.", "The gap stays direct, so the least direct gap has nearly the same slope."]}, "run_times": {"this_property": ["r²SCAN relaxation in a fixed cell, 9 runs (14 atoms, 144 k-points): from 14 s (2 steps) to 25 s (5 steps) on 16 vCPUs (AMD EPYC), summing to 2.8 min.", "r²SCAN single point with band energies, 3 runs (14 atoms, 36 k-points, bands at 59 k-points): 9 to 12 s each on 16 vCPUs (AMD EPYC), summing to 31 s.", "Together these used 53 vCPU-minutes."]}}